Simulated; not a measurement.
{"formula": "HfPt4Cu3", "space_group": "I4/mmm", "property": "electric field gradients and quadrupole couplings", "method": {"name": "r²SCAN", "program": "dft", "known_error": "These runs use's own PAW data, which differ from the ground state's."}, "notes": ["The gradients are for atoms at rest. Vzz is the tensor's principal value of largest size. A coupling is the size of eQVzz/h, for the isotope's tabulated quadrupole moment Q (Stone, IAEA, INDC(NDS)-0833, 2021). A site's number counts its element's sites in the structure's order.", "Spin–orbit coupling is left out, which can move the gradients at and beside Hf and Pt. In our tests it moved some heavy elements' by next to nothing, and Bi's in Bi₂Se₃ by over half.", "At Hf, Cu1 and Cu2, a coarser mesh of k-points may change the gradient by up to a quarter, or by 0.04 × 10²¹ V/m² where it is small.", "We haven't compared a gradient at Pt with measurement, so the known error doesn't cover it."], "structure": {"cell": {"a": 3.991, "c": 14.529}, "sites": [["Hf", "2a", 0, 0, 0], ["Pt", "8g", 0, 0.5, 0.1291], ["Cu", "2b", 0, 0, 0.5], ["Cu", "4e", 0, 0, 0.2527]], "relaxed_in": "r²SCAN", "starting_structure": "a calculated one from the Alexandria database"}, "values": {"sites": {"Hf": {"Vzz_1e21_V_per_m2": -13.8, "asymmetry": 0.0, "isotope": "177Hf", "quadrupole_coupling_size_MHz": 1125, "highest_NQR_line_MHz": 241}, "Pt": {"Vzz_1e21_V_per_m2": 17.1, "asymmetry": 0.21, "Vzz_axis": "along c"}, "Cu1": {"Vzz_1e21_V_per_m2": -3.71, "asymmetry": 0.0, "isotope": "63Cu", "quadrupole_coupling_size_MHz": 19.7, "highest_NQR_line_MHz": 9.87}, "Cu2": {"Vzz_1e21_V_per_m2": -1.23, "asymmetry": 0.0, "isotope": "63Cu", "quadrupole_coupling_size_MHz": 6.52, "highest_NQR_line_MHz": 3.26}}}, "ground_state": {"method": "r²SCAN", "program": "dft", "energy_above_hull_meV_per_atom": 69, "magnetic_order": "none"}, "notes_on_the_results": {"notes": ["By Löwdin's projections in the DFT code, Pt's d orbitals hold 9.07 electrons, and dxy + dx²−y² − (dxz + dyz)/2 − dz² is −0.02, with z along the axis of Vzz. These counts move charge from anions to cations, so they compare only between sites with like neighbours, and to about 0.03 electron. A positive imbalance makes Vzz more positive, but uneven p orbitals, which aren't counted, often outweigh it.", "The gradient at Pt is what is left of large parts that cancel."]}, "run_times": {"this_property": ["r²SCAN single point with electric field gradients (8 atoms, 3,456 k-points): 56 s on 4 vCPUs (Intel Xeon).", "r²SCAN single point with electric field gradients on a coarser k-mesh as a check (8 atoms, 1,728 k-points): 91 s on 4 vCPUs (Intel Xeon).", "r²SCAN single point (8 atoms, 800 k-points): 39 s on 4 vCPUs (Intel Xeon).", "Together these used 12 vCPU-minutes."]}}